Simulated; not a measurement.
{"formula": "La3Cu2Zn", "space_group": "P4/mmm", "property": "optical response and colour of a metal", "method": {"name": "r²SCAN", "program": "dft", "known_error": "In our tests on 21 metals, its reflectance near 633 nm missed the measured one by 4 percentage points in the median, but by 19 to 28 in copper, TiN and AuAl₂, and in an earlier test by 38 in VN."}, "notes": ["The spectrum is that of independent particles, without local fields or spin–orbit coupling. The free electrons' damping isn't calculated, but taken as 0.1 eV. The transitions between bands are smeared by 0.1 eV, and their lifetimes, which would smooth peaks and dips, are left out.", "A reflectance is a flat surface's at normal incidence, and the colour is that of its mirror reflection in daylight. They and ε are means over polarisations. The film is free-standing and has that mean ε, and the sunlight is AM1.5G. The sphere is far smaller than the wavelength, and a value for a range is a mean over photon energy. The dip is the lowest clear local minimum from 390 to 750 nm, and its place is only rough.", "r²SCAN puts the filled d bands of Cu too high, so any transitions from them begin too low, in a true metal by some tenths of an eV. r²SCAN misplaces the f levels of La, so the transitions from or to them are unreliable.", "The lowest plasmon is taken as the first energy at which ε₁ rises through zero with an ε₂ under 2, or under 5 if that zero is sharp. The strongest peak of energy loss can lie far higher. Over 8 eV ε₁ often grazes zero, so the plasmon can be many eV wide, and another zero could have counted. Its energy hasn't been tested against measurement."], "structure": {"cell": {"a": 3.686, "c": 11.027}, "sites": [["La", "1a", 0, 0, 0], ["La", "2g", 0, 0, 0.3273], ["Cu", "2h", 0.5, 0.5, 0.1649], ["Zn", "1d", 0.5, 0.5, 0.5]], "relaxed_in": "r²SCAN", "starting_structure": "a calculated one from the Alexandria database"}, "values": {"unscreened_plasma_energy_of_free_electrons_eV": 4.6, "least_unscreened_plasma_energy_over_polarisations_eV": 4.21, "polarisation_of_plasmon_and_onset": "across c", "lowest_plasmon_eV": 11.58, "interband_onset_eV": null, "reflectance_percent": {"450 nm": 56, "550 nm": 57, "633 nm": 55, "650 nm": 55}, "permittivity_at_633_nm": {"ε1": -2.9, "ε2": 18}, "dip_in_reflectance": {"wavelength_nm": 620, "reflectance_percent": 55}, "interband_ε2": {"0.5 eV": 55, "0.75 eV": 32, "1 eV": 23, "1.25 eV": 20, "1.5 eV": 21, "2 eV": 17, "3 eV": 8.1, "5 eV": 6.8}, "plasmonic_quality_−ε1/ε2_at_633_nm": 0.16, "colour_CIELAB": {"L*": 80, "a*": -3, "b*": 1, "C*": 3}, "sunlight_absorbed_by_an_opaque_piece_percent": 39, "daylight_through_a_10_nm_film_percent": 25, "width_of_hyperbolic_range_eV": 0.0, "absorption_of_a_small_sphere_in_water_um2_per_um3": {"400 to 700 nm": 22, "700 to 1350 nm": 6.6}, "mean_interband_ε2_from_800_to_2500_nm": 27}, "ground_state": {"method": "r²SCAN", "program": "dft", "energy_above_hull_meV_per_atom": 39, "magnetic_order": "none"}, "notes_on_the_results": {"notes": ["The free electrons' plasma energy is 4.60 eV (4.8 across c and 4.2 along c). The plasmon is given for light polarised across c, where the crystal conducts best. That polarisation's ε₁ first rises through zero at 4.04 eV, but with an ε₂ of 7.4 that is too damped to count as a plasmon. The lowest zero that is sharp, or has little loss, is the plasmon at 11.58 eV.", "Up to 8 eV, the mean ε₂ of the transitions between bands has a local peak of 9.0 at 4.5 eV. For light polarised across c, the ε₂ of the transitions between bands is already over 1 at 0.3 eV, the lowest energy that is looked at, so no onset is given. A clear window, in which it stays under 1 just above the plasmon, is looked for only where the plasmon lies under 5 eV.", "The absorption of a small sphere of it in water has no strong, clear peak between 0.5 and 5 eV, but rises to 76 μm² per μm³ by 5 eV. The sphere's plasmon needs ε₁ near −3.5 and a small ε₂.", "From 4.31 eV to 4.48 eV, ε₁ is negative for one polarisation and positive for another. But to count as hyperbolic it has to be larger in size than ε₂ in both, and no such range is 0.05 eV wide. Within that stretch it comes nearest at 4.42 eV, where ε is −0.43 + 8.8i across c and 0.41 + 8.7i along c."]}, "run_times": {"this_property": ["r²SCAN single point with independent-particle optics (6 atoms, 392 k-points, 123 bands, k·p interpolation between the k-points): 94 s on 4 vCPUs (AMD EPYC)."]}}